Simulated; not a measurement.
{"formula": "TiNbP", "space_group": "Pnma", "property": "optical response and colour of a metal", "method": {"name": "r²SCAN", "program": "dft", "known_error": "In our tests on 21 metals, its reflectance near 633 nm missed the measured one by 4 percentage points in the median, but by 19 to 28 in copper, TiN and AuAl₂, and in an earlier test by 38 in VN."}, "notes": ["The spectrum is that of independent particles, without local fields or spin–orbit coupling. The free electrons' damping isn't calculated, but taken as 0.1 eV. The transitions between bands are smeared by 0.1 eV, and their lifetimes, which would smooth peaks and dips, are left out.", "A reflectance is a flat surface's at normal incidence, and the colour is that of its mirror reflection in daylight. They and ε are means over polarisations. The film is free-standing and has that mean ε, and the sunlight is AM1.5G. The sphere is far smaller than the wavelength, and a value for a range is a mean over photon energy.", "The lowest plasmon is taken as the first energy at which ε₁ rises through zero with an ε₂ under 2, or under 5 if that zero is sharp. The strongest peak of energy loss can lie far higher. Over 8 eV ε₁ often grazes zero, so the plasmon can be many eV wide, and another zero could have counted. Its energy hasn't been tested against measurement."], "caution": "The crystal's structure or ground state is in some doubt; see the notes after the results.", "structure": {"cell": {"a": 6.478, "b": 3.464, "c": 8.013}, "sites": [["Ti", "4c", 0.1425, 0.25, 0.0625], ["Nb", "4c", 0.0354, 0.25, 0.6736], ["P", "4c", 0.2594, 0.25, 0.3617]], "relaxed_in": "r²SCAN", "starting_structure": "a guess, made by putting other elements into another crystal's structure, and relaxing or resizing it with learned potentials"}, "values": {"unscreened_plasma_energy_of_free_electrons_eV": 2.79, "least_unscreened_plasma_energy_over_polarisations_eV": 2.61, "polarisation_of_plasmon_and_onset": "along c", "lowest_plasmon_eV": 20.54, "interband_onset_eV": null, "reflectance_percent": {"450 nm": 52, "550 nm": 54, "633 nm": 55, "650 nm": 56}, "permittivity_at_633_nm": {"ε1": 1.3, "ε2": 23}, "interband_ε2": {"0.5 eV": 74, "0.75 eV": 56, "1 eV": 46, "1.25 eV": 40, "1.5 eV": 30, "2 eV": 22, "3 eV": 17, "5 eV": 9.4}, "colour_CIELAB": {"L*": 78, "a*": 0, "b*": 2, "C*": 2}, "sunlight_absorbed_by_an_opaque_piece_percent": 41, "daylight_through_a_10_nm_film_percent": 20, "width_of_hyperbolic_range_eV": 0.0, "absorption_of_a_small_sphere_in_water_um2_per_um3": {"400 to 700 nm": 13, "700 to 1350 nm": 4.2}, "mean_interband_ε2_from_800_to_2500_nm": 48}, "ground_state": {"method": "r²SCAN", "program": "dft", "energy_above_hull_meV_per_atom": 0, "magnetic_order": "none"}, "notes_on_the_results": {"notes": ["The free electrons' plasma energy is 2.79 eV (2.8 along a, 2.6 along b and 2.9 along c). The plasmon is given for light polarised along c, where the crystal conducts best. That polarisation's ε₁ first rises through zero at 0.41 eV, but with an ε₂ of 85 that is too damped to count as a plasmon. The lowest zero that is sharp, or has little loss, is the plasmon at 20.54 eV.", "For light polarised along c, the ε₂ of the transitions between bands is already over 1 at 0.3 eV, the lowest energy that is looked at, so no onset is given. A clear window, in which it stays under 1 just above the plasmon, is looked for only where the plasmon lies under 5 eV.", "The absorption of a small sphere of it in water has no strong, clear peak between 0.5 and 5 eV, but rises to 50 μm² per μm³ by 5 eV. The sphere's plasmon needs ε₁ near −3.5 and a small ε₂.", "From 4.85 eV to 5.74 eV, ε₁ is negative for one polarisation and positive for another, and that is the widest of several such stretches. But to count as hyperbolic it has to be larger in size than ε₂ in both, and no such range is 0.05 eV wide. Within that stretch it comes nearest at 5.14 eV, where ε is 0.41 + 9.4i along a, −1.9 + 10i along b and 1.4 + 7.0i along c.", "The remaining notes are on the crystal's structure and ground state.", "Learned potentials relaxed some other structures of this formula and put them higher, and DFT didn't calculate them, so one may still be lower."]}, "run_times": {"this_property": ["r²SCAN single point with independent-particle optics (12 atoms, 320 k-points, 160-point k-mesh for the optics, 157 bands, k·p interpolation between the k-points): 95 s on 4 vCPUs (AMD EPYC)."]}}